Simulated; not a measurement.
{"formula": "HfRuAl3", "space_group": "Pm-3m", "property": "orbital make-up of the electronic states", "method": {"name": "r²SCAN, with Löwdin's projections of the states", "program": "our DFT code", "known_error": "In our tests on 61 crystals, our DFT code and VASP agreed within 0.05 eV on a centre and 1 point on a share nine times in ten, but another choice of orbitals often changes a share by 10 to 60% of itself, and typically moves a centre by 0.1 eV, or by 0.3 for an early metal's d and 0.7 for a metal's p."}, "notes": ["Our DFT code projects the states on free atoms' orbitals, made orthogonal by Löwdin's method, and our own script averages over energy, so counts and shares are approximate.", "A shell's centre is the mean energy of the middle 80% of its filled states, over all its element's atoms, and its marks are the means around their 10% and 90% points. Its count includes its share of the bonds, so a formally empty shell has one too.", "Energies are from the Fermi level, and states are counted down to −12 eV, or −17 for Hf 5d and Al 3p. A shell may have gaps between its marks, so its centre is a mean and needn't be a level. Weight in a distant band can pull a mark far out, and the centre too.", "Densities of states are of both spins, and are converged to about 5%, except beside narrow peaks and in dips. Those at the Fermi level are averaged over about 0.1 eV, so beside a steep edge they take in its tail.", "The rest of the states lies in shells that aren't named, such as most elements' outer s, or in no orbital, as between the atoms. Most metals' empty p shells aren't projected on, so their neighbours' counts and shares take in part of that weight.", "These states are calculated without spin–orbit coupling, which would split Hf 5d."], "structure": {"cell": {"a": 6.224}, "sites": [["Hf", "3c", 0, 0.5, 0.5], ["Ru", "3d", 0.5, 0, 0], ["Al", "1b", 0.5, 0.5, 0.5], ["Al", "8g", 0.2135, 0.2135, 0.2135]], "relaxed_in": "r²SCAN", "starting_structure": "a calculated one from the Alexandria database"}, "values": {"filled_shells": {"Hf 5d": {"electrons_per_atom": 3.2, "centre_eV": -2.94, "lower_mark_eV": -6.2, "upper_mark_eV": -0.7}, "Ru 4d": {"electrons_per_atom": 7.6, "centre_eV": -2.82, "lower_mark_eV": -5.1, "upper_mark_eV": -1.0}, "Al 3p": {"electrons_per_atom": 2.1, "centre_eV": -3.86, "lower_mark_eV": -7.6, "upper_mark_eV": -1.2}}, "states_at_the_fermi_level_per_eV_per_atom": 0.38, "mean_states_per_eV_per_atom_in_ranges_from_the_fermi_level": {"−1.5 to 0 eV": 0.36, "−0.3 to 0 eV": 0.38, "0 to 0.3 eV": 0.32, "0 to 1.5 eV": 0.63}, "shares_at_the_fermi_level_percent": {"Ru 4d": 38, "Hf 5d": 31, "Al 3p": 25, "the rest": 6}, "states_at_the_fermi_level_per_eV_per_atom_of_its_element": {"Hf 5d": 0.59, "Ru 4d": 0.72, "Al 3p": 0.16}}, "ground_state": {"method": "r²SCAN", "program": "our DFT code", "energy_above_hull_meV_per_atom": 98, "magnetic_order": "none"}, "notes_on_the_results": {"notes": ["Within 1.5 eV of the Fermi level the density of states, per eV and atom and averaged over about 0.1 eV, is highest (1.00) at +1.40 eV. Within 1.5 eV of the Fermi level it is lowest (0.24) at −1.20 eV."]}, "run_times": {"this_property": ["Our DFT code, r²SCAN single point with density of states (15 atoms, 6×6×6 k-mesh, 11×11×11 k-mesh for the density of states): 16 s on 16 vCPUs (Intel Xeon)."]}}